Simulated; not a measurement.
{"title": "On fluorinated bixbyite In₂O₃(111), with 3.4 F per nm², one In atom takes 3 NH₂ in exchange for the surface's halide", "sort": "ligand exchange", "process": "A model of a step in thermal atomic layer etching. Materials and reagents are varied systematically, so this pair needn't be a known or workable etch.", "surface": "fluorinated bixbyite In₂O₃(111), with 3.4 F per nm². The reacting atom is one of the top In atoms, chosen for its bonds to F. It starts with 3 O and 3 F as neighbours, of which no F is terminal.", "notation": "Each energy is that of its equation's right side less the left, so it's negative where energy is released. What isn't in square brackets is a gas.", "series": [{"series": "On fluorides and fluorinated surfaces, a metal atom takes 3 NH₂ in exchange for the surface's halide", "what_changes": "the surface", "here": "fluorinated bixbyite In₂O₃(111), with 3.4 F per nm²"}, {"series": "On fluorinated bixbyite In₂O₃(111), with 3.4 F per nm², one In atom takes 3 of an anionic ligand in exchange for the surface's halide", "what_changes": "the ligand", "here": "NH₂"}, {"series": "On fluorinated bixbyite In₂O₃(111), with 3.4 F per nm², one In atom takes one NH₂ after another", "what_changes": "their number", "here": 3}, {"series": "On fluorides and fluorinated surfaces, a metal atom takes as many NH₂ as its valence", "what_changes": "the surface", "here": "fluorinated bixbyite In₂O₃(111), with 3.4 F per nm²"}], "method": {"slab": "The slab was cut from the bulk crystal, with 3 trilayers, of which the lowest is held. Some of the top layer's O were each exchanged for two F, at places that were sought with the learned potential PET-MAD and ranked in r²SCAN+rVV10. Its back has the same ending, which is held too. For this record DFT relaxed all but the 43 held atoms of the slab's 126 (In₄₈O₆₆F₁₂), in a periodic cell of 14.32 by 14.32 Å at 120° (1.78 nm²) that is 27.5 Å high.", "dft": "Plane-wave PAW DFT in our DFT code, with a cutoff of 570 eV (around which the plane waves fade out), a 2×2 mesh of k-points shifted from Γ by 0.5 and 0.5 of a step, Gaussian smearing of 0.02 eV and a dipole correction. Each gas is one molecule in a box, at the same cutoff. Structures were converged on r²SCAN+rVV10's own forces, to 0.03 eV/Å unless a doubt says otherwise, by our optimiser, in which a learned potential only chooses the next point. Each energy is then a single point with a search for lower electronic states, magnetic ones included. The values in HSE06-D3(BJ), rev-vdW-DF2, RPBE and ωB97M-V are such single points on r²SCAN+rVV10's structures, and not those methods' own minima or saddles. RPBE has no dispersion term, so can put a state that dispersion binds, as it does a large adsorbed molecule, far too high.", "search": "Each changed surface was searched with the potential PET-MAD-S 1.6, learned from r²SCAN without spin, with D3(BJ) added, in 432 to 576 relaxations from random starts, short hot dynamics, ligands placed anew and hops of anions. Only forms in which every ligand is whole and bonded to the reacting atom, and no other metal atom has moved by over 1.6 Å, were counted. Those counts include a deeper search, from new starts and with more moves of anions, for the surface with 2 NH₂ on its In atom and 2 F fewer, the surface with 3 NH₂ on its In atom and 3 F fewer and the surface without its In atom and 3 F. The vacancy was also searched without the limit on moves, which gained 0.1 eV at most. Molecules' shapes and spins were searched with the learned potential OrbMol-v2. DFT relaxed the lowest one or few of each, and its own lowest is given. A lower form may exist."}, "known_errors": ["This sort missed our check against the temperatures at which chlorosilanes and TiCl₄ begin to etch fluoride powders, which tests only an order. Over 17 cases, the energy of an atom's whole removal from one flat face in r²SCAN+rVV10 put 28 of 38 like pairs (74%) in the measured order, where the mark was 75% and chance gives 50%. Those cases rest on seven slabs, and no other ligand or sort of surface was tested.", "A search with twice the effort and another seed led DFT to a form of one of the changed surfaces over 0.1 eV lower in 11 of 46 repeated cases (by up to 1.33 eV). Those repeats were made without any deeper search. On halides, slabs with 1.5 to 2.1 times the atoms changed 12 cases' energies by 0.076 eV on average (2.1% of their mean size), and by at most 0.22. VASP, on the same structures and where it found the same total moments, changed 26 cases' energies by 0.035 eV on average (1.3% of their mean size), and by at most 0.18. A finer k-mesh changed 24 cases' energies by 0.007 eV on average (0.2% of their mean size), and by at most 0.08.", "With two or more ligands on the atom, one search alone can miss a far lower form. ", "Molecules and crystals passed our check of the changes between like cases, against measured or tabulated enthalpies, which include the vibrations that these energies lack. r²SCAN+rVV10's mean errors, with their shares of the enthalpies' mean size, were 0.17 eV (5%) for 19 sublimations of halides, 0.10 eV (9%) for 13 gaseous dimers and adducts, 0.31 eV (33%) for 9 gas reactions that each exchange two to four F for Cl (half of it from InF₃ alone) and 0.33 eV (35%) for 4 reactions that form gaseous acetylacetonates. In the first two groups its values mostly lie above the enthalpies. On r²SCAN+rVV10's structures the four shares were 4, 8, 50 and 52% in HSE06-D3(BJ); 11, 10, 39 and 46% in rev-vdW-DF2; 43, 42, 41 and 53% in RPBE; 4, 5, 35 and 24% in ωB97M-V.", "Energies are electronic ones, extrapolated to no smearing, with no zero-point, thermal or entropy terms and no spin–orbit coupling. They hold for this slab and coverage, and the slab's size wasn't varied for this case.", "These are differences between minima. No barrier was calculated, nor any decomposition of the ligands, and each gas is the one written molecule, though some would condense or form larger ones."], "values": [{"quantity": "energy to take up the last ligand from its acid", "definition": "[the surface with 2 NH₂ on its In atom and 2 F fewer] + NH₃ → [the surface with 3 NH₂ on its In atom and 3 F fewer] + HF", "eV": {"r²SCAN+rVV10": 0.92, "HSE06-D3(BJ)": 0.74, "rev-vdW-DF2": 0.82, "RPBE": 0.95, "ωB97M-V": 0.86}, "agreement": "The 4 methods with dispersion agree on the sign, and span 0.18 eV, or 20% of r²SCAN+rVV10's value. RPBE, without dispersion, has the same sign as r²SCAN+rVV10."}, {"quantity": "energy for the atom to leave with its ligands", "definition": "[the surface with 3 NH₂ on its In atom and 3 F fewer] → [the surface without its In atom and 3 F] + In(NH₂)₃", "eV": {"r²SCAN+rVV10": 5.91, "HSE06-D3(BJ)": 5.72, "rev-vdW-DF2": 4.98, "RPBE": 3.1, "ωB97M-V": 5.97}, "agreement": "The 4 methods with dispersion agree on the sign, and span 0.99 eV, or 17% of r²SCAN+rVV10's value. RPBE, without dispersion, has the same sign as r²SCAN+rVV10."}, {"quantity": "energy for the atom to leave as its plain halide", "definition": "[the starting surface] → [the surface without its In atom and 3 F] + InF₃", "eV": {"r²SCAN+rVV10": 6.65, "HSE06-D3(BJ)": 6.17, "rev-vdW-DF2": 5.54, "RPBE": 3.88, "ωB97M-V": 6.68}, "agreement": "The 4 methods with dispersion agree on the sign, and span 1.14 eV, or 17% of r²SCAN+rVV10's value. RPBE, without dispersion, has the same sign as r²SCAN+rVV10."}, {"quantity": "energy of the whole removal from this site", "definition": "[the starting surface] + 3 NH₃ → [the surface without its In atom and 3 F] + In(NH₂)₃ + 3 HF", "eV": {"r²SCAN+rVV10": 8.28, "HSE06-D3(BJ)": 7.56, "rev-vdW-DF2": 7.02, "RPBE": 5.54, "ωB97M-V": 8.16}, "agreement": "The 4 methods with dispersion agree on the sign, and span 1.26 eV, or 15% of r²SCAN+rVV10's value. RPBE, without dispersion, has the same sign as r²SCAN+rVV10."}], "states": {"about": "All of these are r²SCAN+rVV10's, unless a key names another method. An atom's number is its place in the cell, and a bonded neighbour is any atom within about 1.3 times the sum of the covalent radii. A slab's gap and edges are those of the whole thin slab at its k-points, surface states and underside included, so they aren't the material's own. Those points omit Γ, so they can overstate even the slab's gap, and serve only to compare states. Where a molecule has no bound empty level, its LUMO is a state of its box. The dipole is the whole cell's, and is positive where its positive end is on top. Numbers differ from state to state. Positions are those of the reacting atom, its ligands and their bonded neighbours, or of the atoms around a vacancy, with the vacuum along +z.", "each": [{"state": "the starting surface", "formula": "In₄₈O₆₆F₁₂", "bonded_neighbours_Å": {"In102": "O85 2.11, O86 2.11, O84 2.11, F122 2.22, F123 2.22, F121 2.22"}, "bonds_that_tie_it_to_the_surface_Å": {"In102": [2.11, 2.11, 2.11, 2.22, 2.22, 2.22]}, "bader_charges_e": {"In102": 2.03}, "gap_eV": {"r²SCAN+rVV10": 1.99, "HSE06-D3(BJ)": 2.96}, "band_edges_from_the_vacuum_eV": {"r²SCAN+rVV10": {"highest_filled": -7.25, "lowest_empty": -5.26}, "HSE06-D3(BJ)": {"highest_filled": -7.94, "lowest_empty": -4.98}}, "dipole_e_Å": 0.04, "positions_Å": "O84 15.99 0.97 12.30; O85 14.33 -1.93 12.30; O86 12.65 0.96 12.30; In102 14.32 0.00 13.16; F121 14.38 1.89 14.32; F122 12.66 -0.89 14.32; F123 15.92 -0.99 14.32"}, {"state": "the surface with 2 NH₂ on its In atom and 2 F fewer", "formula": "In₄₈N₂H₄O₆₆F₁₀", "other_starts_relaxed_by_dft_lie_higher_by_eV": [0.21, 0.29], "bonded_neighbours_Å": {"In102": "O85 2.15, O86 2.16, O84 2.17, N125 2.28, N128 2.29, F121 2.31"}, "bonds_that_tie_it_to_the_surface_Å": {"In102": [2.15, 2.16, 2.17, 2.31]}, "ligands'_bonds_to_metal_atoms_Å": ["NH₂: N125–In102 2.28, N125–In111 2.18", "NH₂: N128–In102 2.29, N128–In110 2.20"], "rise_from_its_starting_place_Å": 0.18, "bader_charges_e": {"In102": 1.92, "N125": -1.26, "N128": -1.26, "sum over the ligands": -1.05}, "gap_eV": {"r²SCAN+rVV10": 1.98, "HSE06-D3(BJ)": 2.94}, "dipole_e_Å": 0.52}, {"state": "the surface with 3 NH₂ on its In atom and 3 F fewer", "formula": "In₄₈N₃H₆O₆₆F₉", "bonded_neighbours_Å": {"In102": "O84 2.19, O86 2.19, O85 2.19, N130 2.32, N124 2.32, N127 2.32"}, "bonds_that_tie_it_to_the_surface_Å": {"In102": [2.19, 2.19, 2.19]}, "ligands'_bonds_to_metal_atoms_Å": ["NH₂: N124–In102 2.32, N124–In110 2.18", "NH₂: N127–In102 2.32, N127–In109 2.17", "NH₂: N130–In102 2.32, N130–In111 2.18"], "rise_from_its_starting_place_Å": 0.27, "bader_charges_e": {"In102": 1.89, "N124": -1.26, "N127": -1.26, "N130": -1.26, "sum over the ligands": -1.62}, "gap_eV": {"r²SCAN+rVV10": 2.03, "HSE06-D3(BJ)": 2.97}, "band_edges_from_the_vacuum_eV": {"r²SCAN+rVV10": {"highest_filled": -6.55, "lowest_empty": -4.53}, "HSE06-D3(BJ)": {"highest_filled": -7.21, "lowest_empty": -4.24}}, "dipole_e_Å": 0.72, "positions_Å": "O84 16.01 0.86 12.34; O85 14.22 -1.90 12.34; O86 12.73 1.03 12.34; In102 14.32 0.00 13.43; In109 16.23 2.90 13.52; In110 15.88 -3.10 13.52; In111 10.86 0.20 13.52; N124 15.63 -1.35 14.79; H125 16.49 -1.05 15.24; H126 15.02 -1.61 15.57; N127 14.84 1.81 14.79; H128 14.15 2.40 15.25; H129 15.37 1.40 15.57; N130 12.50 -0.45 14.79; H131 12.58 0.20 15.57; H132 12.33 -1.35 15.25"}, {"state": "NH₃", "formula": "NH₃", "bonded_neighbours_Å": {"H1": "N2 1.01"}, "bader_charges_e": {"H1": 0.35, "N2": -1.05}}, {"state": "HF", "formula": "HF", "bonded_neighbours_Å": {"H1": "F2 0.92"}, "bader_charges_e": {"H1": 0.72, "F2": -0.72}}, {"state": "the surface without its In atom and 3 F", "formula": "In₄₇O₆₆F₉", "other_starts_relaxed_by_dft_lie_higher_by_eV": [0.38, 0.4, 0.47], "bonded_neighbours_Å": {"O86": "In110 2.06, In61 2.08, In100 2.13", "O85": "In109 2.06, In59 2.08, In101 2.13", "O84": "In108 2.06, In60 2.08, In99 2.13", "F120": "In110 2.12, In101 2.21", "F121": "In109 2.12, In99 2.21", "In110": "O86 2.06, O92 2.15, O89 2.15, O117 2.16, F120 2.12", "In109": "O85 2.06, O91 2.15, O88 2.15, O119 2.16, F121 2.12", "In108": "O84 2.06, O90 2.15, O87 2.15, O118 2.16, F122 2.12"}, "gap_eV": {"r²SCAN+rVV10": 1.71, "HSE06-D3(BJ)": 2.71}, "dipole_e_Å": 0.43, "positions_Å": "O84 16.06 0.93 12.23; O85 14.26 -1.97 12.23; O86 12.65 1.04 12.23; In108 16.14 2.71 13.27; In109 15.75 -2.93 13.27; In110 11.07 0.22 13.27; F120 12.13 -1.15 14.48; F121 16.41 -1.32 14.48"}, {"state": "In(NH₂)₃", "formula": "InN₃H₆", "bonded_neighbours_Å": {"In1": "N2 2.04, N8 2.04, N5 2.04"}, "bader_charges_e": {"In1": 1.57, "N2": -1.24, "N5": -1.24, "N8": -1.24}, "homo_lumo_gap_eV": {"r²SCAN+rVV10": 4.16, "HSE06-D3(BJ)": 4.93}, "positions_Å": "In1 7.85 8.58 8.93; N2 6.80 8.96 10.63; H3 7.20 8.59 11.48; H4 6.58 9.94 10.80; N5 8.77 6.77 8.73; H6 9.48 6.72 8.00; H7 9.18 6.39 9.57; N8 7.45 9.67 7.26; H9 7.25 10.65 7.42; H10 8.15 9.63 6.53"}, {"state": "InF₃", "formula": "InF₃", "bonded_neighbours_Å": {"In1": "F4 1.92, F3 1.92, F2 1.92"}, "bader_charges_e": {"In1": 2.05, "F4": -0.68}}]}, "run_times": ["r²SCAN+rVV10 relaxation in our DFT code, with the learned potential PET-MAD choosing the steps, 14 runs (122 to 132 atoms): 87 to 410 s each on 16 vCPUs (AMD EPYC, Intel Xeon).", "r²SCAN+rVV10 single point in our DFT code, with a search for lower electronic states, 14 runs (122 to 132 atoms): 194 to 519 s each on 16 vCPUs (AMD EPYC, AMD EPYC 9755, Intel Xeon 6975P-C).", "search for low forms with the learned potential PET-MAD and D3(BJ), 9 runs (122 to 132 atoms): 1,038 to 3,901 s each on 16 vCPUs (AMD EPYC, Intel Xeon).", "search for low forms with the learned potential PET-MAD and D3(BJ) (126 atoms): 1,986 s on 32 vCPUs (AMD EPYC).", "rev-vdW-DF2 single point in our DFT code, with a search for lower electronic states, 5 runs (122 to 132 atoms): 163 to 403 s each on 16 vCPUs (AMD EPYC, Intel Xeon Platinum 8488C).", "RPBE single point in our DFT code, with a search for lower electronic states, 5 runs (122 to 132 atoms): 143 to 321 s each on 16 vCPUs (AMD EPYC, AMD EPYC 9755).", "HSE06-D3(BJ) single point in our DFT code, with a search for lower electronic states, 2 runs (122 to 126 atoms): 30 to 31 s each on one H200.", "ωB97M-V single point in our DFT code, with a search for lower electronic states, 2 runs (122 to 126 atoms): 99 to 112 s each on one H200.", "HSE06-D3(BJ) single point in our DFT code, with a search for lower electronic states, 3 runs (122 to 132 atoms): 34 to 35 s each on one H100.", "ωB97M-V single point in our DFT code, with a search for lower electronic states, 3 runs (122 to 132 atoms): 107 to 114 s each on one H100.", "search for a molecule's low forms with the learned potential OrbMol-v2, 4 runs (2 to 10 atoms): 16 to 23 s each on 8 vCPUs (AMD EPYC).", "r²SCAN+rVV10 relaxation of a molecule in our DFT code, with the learned potential OrbMol-v2 choosing the steps, 4 runs (2 to 10 atoms): 12 to 34 s each on 16 vCPUs (AMD EPYC, Intel Xeon).", "r²SCAN+rVV10 single point of a molecule in our DFT code, with a search for lower electronic states, 4 runs (2 to 10 atoms): 32 to 105 s each on 8 vCPUs (AMD EPYC, Intel Xeon).", "rev-vdW-DF2 single point of a molecule in our DFT code, with a search for lower electronic states, 4 runs (2 to 10 atoms): 18 to 93 s each on 8 vCPUs (AMD EPYC, Intel Xeon).", "RPBE single point of a molecule in our DFT code, with a search for lower electronic states, 4 runs (2 to 10 atoms): 9 to 29 s each on 8 vCPUs (AMD EPYC, AMD EPYC 9755, Intel Xeon).", "HSE06-D3(BJ) single point of a molecule in our DFT code, with a search for lower electronic states, 3 runs (2 to 4 atoms): 19 to 54 s each on 8 vCPUs (AMD EPYC, Intel Xeon).", "ωB97M-V single point of a molecule in our DFT code, with a search for lower electronic states, 3 runs (2 to 4 atoms): 58 to 191 s each on 8 vCPUs (AMD EPYC, Intel Xeon).", "HSE06-D3(BJ) single point of a molecule in our DFT code, with a search for lower electronic states (10 atoms): 11 s on one H100.", "ωB97M-V single point of a molecule in our DFT code, with a search for lower electronic states (10 atoms): 22 s on one H100."]}